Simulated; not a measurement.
{"formula": "Si3N4", "crystal": "β-Si3N4", "space_group": "P6_3/m", "property": "how much a point defect lowers the lattice thermal conductivity", "of": {"defect": "As on N's site", "site": "6h (0.3303, 0.299, 0.25)", "charge": 2, "unpaired_electrons": 0, "guest's_distance_from_that_site_in_r²SCAN_Å": 1.23, "masses_amu": {"As": 74.9, "N": 14.0}, "1e20_per_cm3_as_percent_of_the_atoms": 0.1}, "series": ["Defects on N's site in β-Si3N4, at a charge of +2, as scatterers of heat", "As on N's site in β-Si3N4, at each charge, as a scatterer of heat", "As on N's site in different crystals, at a charge of +2, as a scatterer of heat"], "method": {"programs": "VASP 6.6.1 for the forces, phono3py 4.13 for three-phonon scattering and the Boltzmann equation, FourPhonon 1.3 for four-phonon scattering, and our own scripts for the sum over the three lowest branches, isotope scattering (by Tamura's formula), relaxations, force constants and T-matrix", "steps": ["The defect's spin and starting structure were taken from a separate search of ours in VASP, among several structures. By that search's energies in r²SCAN, set against HSE06's band edges, this is its stable charge for Fermi levels from 0 to 1.03 eV above the valence-band top, in a gap of 5.77 eV.", "It was relaxed in r²SCAN in supercells of 84 and 210 sites, and from r²SCAN's structure in HSE06 and in PBEsol in 84, each at that method's own lattice constants, in a uniform background charge. Its distances and stretching constants are given for the large supercell in r²SCAN, and for the small one in the other two.", "In each of those, force constants were calculated for the guest and its first neighbours, and for any far-moved or spin-bearing atoms and their neighbours, by moves of ±0.02 Å, with symmetry used for equivalent atoms. In r²SCAN's small supercell that was done for the nearest 19 atoms, out to about the second neighbours, and every method takes the outer ones' part from there. HSE06 and PBEsol take the change from the small supercell to the large one from r²SCAN. Further out, to about 9 Å, the change in the force constants comes from the defect's strain and the pure crystal's third-order constants.", "Each phonon's rate of scattering is the T-matrix's, which holds to all orders for one defect in an endless crystal (after Mingo and others, 2010). It's averaged over the defect's orientations, multiplied by the concentration, and added to the phonon's other rates. A rate that is given for a frequency is a weighted mean over the phonons within about 12% of it, each scaled to it as the fourth power (or within about 20% and as the square, for the pure crystal's). So near a sharp resonance it can be far from the rate at that very frequency. Mass and bonds interfere, so their separate parts don't add up to the whole. A resonance here is a frequency at which one scattering channel's phase shift rises through an odd multiple of π/2, where that channel scatters as strongly as it can. It may be sharp or very broad, and is counted only if the shift goes on by at least 0.1π before it falls back. The shifts are found with the crystal's spectrum smoothed over about 0.2% of its highest frequency, so a resonance that needs a sharper feature of that spectrum, such as a flat band's edge, isn't counted. In 200 tests on coarser grids of frequencies and wavevectors, 96% gave the same result within 3%. In the others the lowest resonance moved by up to 60%, or was found on only one grid.", "The pure crystal was relaxed in each method, at 0 K and with no thermal expansion. HSE06's was relaxed in r²SCAN with the hybrid's change in the forces and stress added, as found in a supercell of 84 atoms.", "Its harmonic force constants come from moving each atom by ±0.02 Å, in r²SCAN in a supercell of 210 atoms. HSE06's and PBEsol's are those, plus the method's own difference from r²SCAN in 84 atoms. Each supercell has one k-point, away from Γ, and a cutoff of 420 eV. The dipoles' long-range part has VASP's Born charges in PBEsol, and the electronic permittivity in r²SCAN from our DFT code. It's multiplied by 1.01 in HSE06 and 0.93 in PBEsol, as fitted to their distant force constants.", "Its third- and fourth-order constants were fitted to the forces in small, randomly shaken supercells, in r²SCAN and in PBEsol. HSE06 has no fit of its own. It takes r²SCAN's, with the third order multiplied by 1.01, the ratio of the two methods' cubic forces in one shaken supercell.", "The conductivity is the lattice's alone, with three-phonon, four-phonon and natural isotope scattering, and is a mean over directions unless one is named. Relaxation times were summed over a mesh of 1,701 wavevectors, except in the three lowest branches, which our own script summed over 6,000 distinct ones that crowd towards Γ. There the three- and four-phonon rates are interpolated, with the three-phonon ones near Γ calculated on meshes two and four times as fine. For longer waves than were calculated, both are taken to fall as the square of the frequency. What the full solution of the Boltzmann equation adds to the relaxation times' result was taken from a mesh of 275 wavevectors, and the tunnelling between branches was added."], "known_error": "This method missed our pass mark against measurements at 300 K. For 11 impurities that give few free carriers, r²SCAN's added thermal resistivity is typically off by a factor of 1.6, either way, where the mark was 1.5. The worst three are off by 2.5 to 3, and the conductivity itself typically by 22%. Of 21 pairs of their samples that differ clearly, 15 are in the right order. A twelfth impurity gave no result. It's much worse for dopants that give free carriers. For five in Si, 3C-SiC and GaN, the measured added resistivity is typically four times r²SCAN's, and can be far more, probably because the carriers' own scattering is left out. So these values aren't those of a crystal with that many free carriers. The change in the force constants is cut off beyond the nearest atoms, in every method alike. Against r²SCAN's own forces for a frozen sound wave, on ten dopants, that put the bonds' part of the scattering off by about 10% in the middle of the acoustic band, and by a typical factor of 1.5 (2.7 at worst) at the lowest frequencies tested, either way. Against published calculations of 12 defects, r²SCAN's added resistivity is within 40% for nine. For three shallow dopants it's about two to four times smaller than theirs, which we haven't explained."}, "results": {"r²SCAN": {"mean_conductivity_at_300_K_without_free_carriers_W_per_m_K": {"pure": 208, "1e17 per cm³": 206, "1e18 per cm³": 194, "1e19 per cm³": 139, "1e20 per cm³": 59.3, "1e21 per cm³": 21.0}, "defects_per_cm3_that_lower_it_by": {"a tenth": 1.6e+18, "half": 2.6e+19}, "with_1e20_defects_per_cm3": {"fall_at_300_K_percent": 71, "added_thermal_resistivity_at_300_K_m_K_per_kW": 12, "conductivity_at_300_K_with_part_of_the_scattering_W_per_m_K": {"the change of mass alone": 103, "the change of the bonds alone": 65.3}, "other_conductivities_W_per_m_K": {"across c, at 300 K": {"pure": 143, "with_defects": 47.4}, "along c, at 300 K": {"pure": 337, "with_defects": 83.1}, "at 200 K": {"pure": 395, "with_defects": 81.5}, "at 400 K": {"pure": 137, "with_defects": 48.6}, "at 600 K": {"pure": 80.8, "with_defects": 36.9}, "with boundaries that limit free paths to 20 nm, at 300 K": {"pure": 25.1, "with_defects": 15.2}, "with boundaries that limit free paths to 100 nm, at 300 K": {"pure": 66.8, "with_defects": 24.8}, "with boundaries that limit free paths to 1000 nm, at 300 K": {"pure": 143, "with_defects": 34.6}}, "below_which_half_of_the_heat_is_carried_by_relaxation_times_at_300_K": {"frequency_THz": {"pure": 5.0}, "free_path_nm": {"pure": 260}}, "mean_scattering_rates_of_phonons_at_300_K_per_ns": {"2 THz": {"by_the_defects": 12, "by_their_mass_alone": 0.81, "by_their_bonds_alone": 9.4, "in_the_pure_crystal": 5.8}, "3 THz": {"by_the_defects": 290, "by_their_mass_alone": 11, "by_their_bonds_alone": 180, "in_the_pure_crystal": 13}, "4 THz": {"by_the_defects": 380, "by_their_mass_alone": 77, "by_their_bonds_alone": 190, "in_the_pure_crystal": 17}, "6 THz": {"by_the_defects": 210, "by_their_mass_alone": 110, "by_their_bonds_alone": 190, "in_the_pure_crystal": 37}, "8 THz": {"by_the_defects": 180, "by_their_mass_alone": 74, "by_their_bonds_alone": 170, "in_the_pure_crystal": 52}, "12 THz": {"by_the_defects": 190, "by_their_mass_alone": 58, "by_their_bonds_alone": 200, "in_the_pure_crystal": 86}}}, "the_guest's_neighbours": [{"to": "2 Si", "distance_Å": 2.31, "stretching_constant_eV_per_Å2": 10.8}, {"to": "1 Si", "distance_Å": 2.78, "stretching_constant_eV_per_Å2": 3.9}], "N's_neighbours_in_the_pure_crystal": [{"to": "3 Si", "distance_Å": 1.74, "stretching_constant_eV_per_Å2": 15.7}], "principal_stiffnesses_against_moving_that_atom_alone_eV_per_Å2": {"As": [9.3, 10.1, 17.1], "N in the pure crystal": [9.0, 35.3, 41.6]}}, "HSE06": {"no_result": "In r²SCAN, its distortion in the large supercell is much like that in the small one, but turned or mirrored. So the force constants that HSE06 takes from r²SCAN don't fit its own, and no values are given."}, "PBEsol": {"no_result": "In r²SCAN, its distortion in the large supercell is much like that in the small one, but turned or mirrored. So the force constants that PBEsol takes from r²SCAN don't fit its own, and no values are given."}}, "structure": {"host": {"cell_in_Å": {"r²SCAN": {"a": 7.605, "c": 2.906}, "HSE06": {"a": 7.598, "c": 2.902}, "PBEsol": {"a": 7.626, "c": 2.911}}, "sites_in_r²SCAN": [["Si", "6h", 0.1754, 0.406, 0.25], ["N", "2c", 0.3333, 0.6667, 0.25], ["N", "6h", 0.3303, 0.299, 0.25]], "starting_structure": "a measured one from the Crystallography Open Database"}, "the_guest's_place_in_r²SCAN_as_fractions_of_the_cell": [0.157, 0.151, 0.252], "nearby_atoms_in_r²SCAN_in_Å_from_the_guest_with_x_along_a_and_y_in_the_plane_of_a_and_b": [["As", 0.0, 0.0, 0.0], ["Si", 1.61, 0.47, 1.58], ["Si", 1.61, 0.48, -1.59], ["N", -1.71, 1.24, 1.42], ["N", -1.73, 1.26, -1.45], ["N", 1.89, -1.25, -1.47], ["N", 1.91, -1.26, 1.47], ["Si", -1.69, 2.21, -0.01], ["Si", 1.89, -2.2, 0.0], ["N", -3.04, -0.8, -0.01], ["N", 0.45, -3.17, 0.0], ["N", 0.73, 0.95, 2.97], ["N", 0.72, 0.96, -2.98]]}, "notes": {"on all the methods": ["These values are for this defect alone, spread at random, with no clusters or precipitates. The higher concentrations may be far more than the crystal can dissolve.", "A charged defect comes with free carriers or with other defects that balance its charge, and their own scattering is left out, as is any heat that carriers conduct. For a shallow dopant, the free carriers can scatter more than the dopant does.", "The charge's pull on the ions is included only within the supercell. In 16 tests in r²SCAN, carrying it on to 11 Å by Coulomb's law typically raised the added resistivity by about 10% (from −4 to +21%), so it's probably a little low here, unless other charges screen that pull. The rates at the lowest frequencies typically rose by half, and at most nearly threefold, while some others fell. In 56 more tests it moved the lowest resonance by over 10% in about a tenth, and at most by a factor of two.", "In r²SCAN the guest has moved 1.2 Å off the site of the N that it replaces, so it isn't a plain substitution, and is more like an interstitial beside a vacancy.", "Spin–orbit coupling is left out.", "In r²SCAN, the added resistivity at 1e20 per cm³ changes by 1.6% without the finest mesh of wavevectors, by relaxation times, and by 2.6% if the second neighbours' own force constants come from the strain alone.", "Our conductivity of pure β-Si3N4 is about twice the measured one in r²SCAN and HSE06, and 1.5 times in PBEsol. Li and others (1999) found 69 W/(m K) across c and 180 along it, in single grains of a ceramic, and Tatsumi, Togo and Tanaka (arXiv:1612.08480), who quote that, calculated nearly the same. We haven't explained the gap, though fresh force constants in PBEsol gave our own value again within 5%. So our conductivities, and the shares by which defects lower them, may be much too high.", "The pure crystal's own force constants and scattering rates were calculated once beforehand, in 600 core-hours, which the runs below leave out.", "VASP prints its BRMIX warning once in a charged cell's first, rough run, since that starts from neutral atoms' density. That one is harmless."]}, "run_times": ["r²SCAN relaxation in VASP (84 atoms): 1,182 s on 16 vCPUs (AMD EPYC).", "r²SCAN force constants in VASP, 3 runs (84 atoms): 1,099 to 2,184 s each on 16 vCPUs (AMD EPYC).", "the change in the force constants, and the supercell's stability, 4 runs: 1 to 3 s each on 4 vCPUs (AMD EPYC, Intel Xeon).", "r²SCAN relaxation in VASP, 2 runs (210 atoms): 651 to 1,686 s each on 32 vCPUs (AMD EPYC, Intel Xeon).", "r²SCAN force constants in VASP, 8 runs (210 atoms): 991 to 1,771 s each on 32 vCPUs (AMD EPYC, Intel Xeon).", "the T-matrix, and the Boltzmann equation in phono3py, 3 runs: 182 to 318 s each on 16 vCPUs (AMD EPYC, Intel Xeon).", "the scattering's phase shifts, for any resonances, 3 runs: 53 to 80 s each on 16 vCPUs (AMD EPYC).", "HSE06 relaxation in VASP (84 atoms): 1,119 s on 16 vCPUs (Intel Xeon).", "HSE06 force constants in VASP, 4 runs (84 atoms): 1,502 to 2,128 s each on 16 vCPUs (AMD EPYC, Intel Xeon).", "PBEsol relaxation in VASP (84 atoms): 216 s on 16 vCPUs (Intel Xeon).", "PBEsol force constants in VASP (84 atoms): 1,322 s on 16 vCPUs (AMD EPYC)."]}